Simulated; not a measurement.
{"formula": "LaCu3Ru4O12", "space_group": "Im-3", "property": "magnetic ground state among collinear orders", "method": {"name": "r²SCAN", "program": "dft", "known_error": "On oxides and halides that come out as metals without a U in our tests, it told rightly whether a magnet has a net moment or is an antiferromagnet in 25 of 44, and gave moments to 32 of 38 that have no magnetic order. Its competing phases and elements may have used one too. Put on one zero, their energies agreed within 0.13 meV per atom in nine of ten, but about one magnetic run in fifty ended in another state."}, "notes": ["The moments are spins alone, and a site's is that within a sphere whose radius is about 0.4 of its atom's shortest bond. That holds only a third to three quarters of a 4d or 5d ion's spin.", "r²SCAN binds monovalent Cu in oxides too weakly against divalent Cu and the metal, by about 0.1 eV for each Cu atom in our test against measurement. So it makes Cu₂O unstable against CuO and Cu, though the real one is stable.", "Without a U, r²SCAN can turn an insulating oxide or halide with moments into a metal.", "r²SCAN can give a metal moments that are too large, or that the real one lacks, and can choose the wrong order."], "caution": "Some of these results are doubtful; see the notes after them.", "structure": {"cell": {"a": 7.471}, "sites": [["La", "2a", 0, 0, 0], ["Cu", "6b", 0, 0.5, 0.5], ["Ru", "8c", 0.25, 0.25, 0.25], ["O", "24g", 0, 0.1727, 0.3084]], "relaxed_in": "r²SCAN", "starting_structure": "a calculated one from the Materials Project"}, "values": {"magnetic_order": "ferrimagnetic", "kind_of_order_is_decided_in_this_method": true, "net_moment_μB_per_formula_unit": 4.0, "magnetisation_T": 0.22, "site_moments_μB": {"Cu": -0.42, "Ru": 0.83, "O": 0.07}, "spin_polarisation_at_fermi_level_percent": -100, "whole_band_gap_of_the_insulating_spin_eV": 0.55, "list_of_orders": [{"order": "the ground state's order (spins opposed in all of the Cu–Ru pairs at 3.23 Å and none of the Ru–Ru pairs at 3.74 Å)", "energy_meV_per_magnetic_atom": 0}, {"order": "the ground state's order (spins opposed in all of the Cu–Ru pairs at 3.23 Å and none of the Ru–Ru pairs at 3.74 Å) with other moments on Cu", "energy_meV_per_magnetic_atom": 10.0}, {"order": "spins opposed in all of the Cu–Ru pairs at 3.23 Å and none of the Ru–Ru pairs at 3.74 Å (0.4 μB on only 1/3 of the Cu)", "energy_meV_per_magnetic_atom": 21}]}, "measured": ["Measurements find no magnetic order (a Pauli paramagnet; quoted by Krimmel et al., Physical Review B, 2009)."], "ground_state": {"method": "r²SCAN", "program": "dft", "energy_above_hull_meV_per_atom": 9}, "notes_on_the_results": {"notes": ["By their coarse meshes of k-points, the list's energies can be several meV off.", "The polarisation is averaged over about 0.1 eV, and is negative since it favours the minority spin.", "Spins are opposed in all of the Cu–Ru pairs at 3.23 Å and in none of the Cu–Cu pairs at 3.74 Å.", "This is the lowest state found from 15 collinear starts. The list's distances and energies, per Cu or Ru atom, are from rougher runs with fewer k-points, on the structure relaxed from parallel spins. Some spins of a parallel start turned over by themselves, so there is no relaxed parallel state to compare with. The list leaves out further states, from +25 up.", "It is a half-metal, with its gap in the majority spin.", "The ground state leaves out spin–orbit coupling, which is strong on Ru, and can change or remove the moments, and with them the order and any gap."]}}